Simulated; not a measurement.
{"film": "amorphous In–Ga oxide (In:Ga = 3:1)", "defect": "one added H", "method": "Plane-wave PAW DFT in VASP 6.6.1, with the potentials In_d, Ga_d_GW, Zn, O and H, at 450 eV, in a periodic amorphous cell of about 72 metal atoms, made self-consistent at the one k-point (¼, ¼, ¼). Each run begins with a rough one in PBEsol, which in a charged cell gives a BRMIX warning, as it starts from neutral atoms. Every run is a single point at a structure that r²SCAN relaxed in our DFT code, in a cell that a learned potential had quenched. A defect's structure is a minimum from a search about one site. It needn't be the lowest there, nor its charge the stable one. The cell has one defect for about 100 O, and a uniform background cancels any charge. Its O are matched to the perfect film's by the least movement, which also names any vacant site, and a distance from the defect is from the nearest of that site and its H. The O K edge is the absorption of X-rays by one O's 1s electron, in the dipole approximation, as the mean of three polarisations. The cell is made self-consistent, without spin, with a whole 1s electron or half of one taken from that O and from the cell, in the meta-GGA r²SCAN or LAK. With that density held, the empty levels are found at four special k-points. A line's energy is its level, plus the cost in total energy of the whole hole in the same functional, plus one constant for each method, which puts crystalline ZnO's highest peak at 537.6 eV, the median of seven published spectra, which span 1.1 eV. Lines are Gaussians, 1 eV wide at half height, and there are no vibrations or excitations of a second electron. Everything is for 528 to 548 eV. The edge is where the cross-section first reaches 0.25 Mb, the mean energy is weighted by it, and a peak is a maximum that stands out by 3% of the highest. An initial-state shift is the depth of r²SCAN's 1s level with no hole, less the mean in the perfect cell. For that, the levels of the half of the atoms that lie furthest from the defect are aligned with the perfect cell's. The O is the hydroxyl's, or at a vacancy the one within 4 Å whose level the vacancy changes most, up or down. It's compared with the O at the same site of the perfect film. A film's spectrum would be the mean over all its O. The initial-state shifts aren't corrected for the charged defect's periodic images or background. In, Ga and Zn count as bonded to O within 2.65, 2.35 and 2.5 Å, and to H within 2.45, 2.2 and 2.25, and H to O within 1.3.", "film's_making": "The film is modelled by 8 cubic, periodic and stoichiometric cells of 180 atoms, with no surface and no hydrogen of their own. A learned potential cooled each from a melt, at 10 K/ps from 1,900 to 700 K, at no pressure. r²SCAN relaxed the cells to zero pressure, though a cube keeps a shear stress of about 1 GPa, and aged them: it put a vacancy (neutral, and +2) or a proton at each O, or a hydride beside each metal atom, relaxed, undid that and relaxed again, and kept any form that was over 0.04 eV lower with no O–O or metal–metal bond. A wider search can still find lower ones. A sputtered or ALD film isn't made so, and its structure may differ.", "known_errors": "At three sites in r²SCAN with a whole hole, a 3×3×3 mesh in place of the four k-points changed the cross-section by 1% on average, and moved the edge and peaks by at most 0.1 eV, though a faint peak can come or go. No larger cell was tried, and no second code has repeated a spectrum.", "lab_check": "Six measured peaks of crystalline β-Ga₂O₃, In₂O₃ and Mg(OH)₂ were compared with our nearest ones. On the scale that we had fixed beforehand, from the highest peaks of ZnO and MgO, r²SCAN's with a whole hole were 1.0 eV off on average, or 30% of the peaks' spacing, which misses our bar of 15%. That matched different peaks of MgO, so after seeing the spectra we set the scale here on ZnO alone. On it the miss is 0.5 eV (15%) with a whole hole in either functional, which is no fresh test. Half a hole does as well on the oxides, but gives no separate first peak in the hydroxide. The heights weren't checked, and we found no measured spectrum of a film like these or of a defect.", "series": "O K edges: added H atoms in amorphous In–Ga oxide (In:Ga = 3:1)", "cell": {"name": "cell 6, site 169", "atoms_with_no_defect": "In54 Ga18 O108", "side_Å": 13.28, "film's_density_g/cm³": 6.51}, "charge": "+1", "hydrogen_is": "a hydroxyl", "atoms_within_4_Å_of_the_defect_or_described_below,_by_their_numbers_in_this_cell,_xyz_in_Å": "H 180: 0.00 0.00 0.00; O 169: 0.69 -0.58 -0.38; O 155: -1.24 0.61 1.40; In 1: 0.69 0.66 2.36; In 7: -0.60 -2.34 -1.09; O 161: -2.54 -1.07 -0.75; In 12: 1.08 0.19 -2.66; O 111: -0.71 1.35 -2.47; O 126: 1.30 2.29 1.25; In 15: 3.03 -0.97 -0.06; O 141: -0.69 -3.05 0.92; O 167: -0.45 -1.38 -3.01; In 10: -2.92 -0.82 1.42; O 134: 0.93 -1.30 3.00; In 40: -2.02 2.56 1.09; Ga 54: 0.83 -2.78 1.90; In 24: -2.41 0.16 -2.52; O 146: 1.88 2.11 -2.06; Ga 65: 2.45 2.58 -0.31; O 178: 2.83 -0.88 -2.12; O 176: 3.51 1.08 0.02; In 13: -0.01 3.23 -1.95; O 131: 2.38 -2.85 0.84; O 90: -1.46 3.59 -0.59; O 78: 1.21 -3.37 -1.61", "O": "atom 169", "is": "a hydroxyl's O", "neighbours_(and_how_many_O_each_metal_has)": "In at 2.29 Å (6 O), In at 2.40 Å (6 O), In at 2.44 Å (6 O); H at 0.981 Å", "from_the_defect_Å": 0.98, "in_the_perfect_film": "In at 2.14 Å (5 O), In at 2.19 Å (6 O), In at 2.28 Å (6 O)", "moved_from_there_Å": 0.32, "initial-state_shift_in_r²SCAN_eV": 0.78, "of_which_the_change_from_the_perfect_film_eV": 0.85, "absorption_in_the_perfect_film": {"cross-section_in_Mb_at_every_0.5_eV_from_528_eV": {"r²SCAN, whole hole": "0.00 0.00 0.00 0.00 0.02 0.08 0.21 0.42 0.59 0.79 0.95 1.06 0.95 0.62 0.46 0.49 0.63 0.79 0.96 1.06 0.98 0.82 0.60 0.43 0.36 0.31 0.27 0.22 0.19 0.16 0.16 0.17 0.19 0.22 0.23 0.25 0.26 0.28 0.33 0.38 0.42", "r²SCAN, half a hole": "0.00 0.00 0.00 0.02 0.05 0.13 0.28 0.42 0.62 0.80 0.97 1.20 1.04 0.68 0.54 0.61 0.73 0.88 1.13 1.32 1.35 1.13 0.81 0.63 0.53 0.43 0.35 0.27 0.23 0.20 0.20 0.22 0.23 0.25 0.26 0.26 0.27 0.31 0.36 0.40 0.42", "LAK, whole hole": "0.00 0.00 0.00 0.00 0.02 0.08 0.22 0.41 0.56 0.76 0.92 1.05 0.97 0.65 0.47 0.49 0.62 0.77 0.93 1.03 0.94 0.76 0.56 0.41 0.35 0.31 0.27 0.23 0.19 0.16 0.16 0.17 0.19 0.21 0.23 0.25 0.26 0.28 0.33 0.38 0.42"}, "peaks_in_eV_(and_Mb)": {"r²SCAN, whole hole": "533.6 (1.07), 537.5 (1.06)", "r²SCAN, half a hole": "533.6 (1.21), 537.8 (1.36)", "LAK, whole hole": "533.6 (1.06), 537.5 (1.03)"}, "edge_eV": {"r²SCAN, whole hole": 531.09, "r²SCAN, half a hole": 530.91, "LAK, whole hole": 531.08}, "mean_energy_eV": {"r²SCAN, whole hole": 537.56, "r²SCAN, half a hole": 537.64, "LAK, whole hole": 537.55}}, "absorption_with_the_defect": {"cross-section_in_Mb_at_every_0.5_eV_from_528_eV": {"r²SCAN, whole hole": "0.00 0.00 0.00 0.00 0.00 0.00 0.00 0.01 0.05 0.13 0.28 0.45 0.63 0.74 0.84 1.06 1.20 1.00 0.82 0.91 0.99 1.02 1.10 1.11 0.95 0.67 0.45 0.37 0.33 0.28 0.25 0.22 0.20 0.21 0.26 0.32 0.34 0.32 0.32 0.34 0.35", "r²SCAN, half a hole": "0.00 0.00 0.00 0.00 0.00 0.00 0.01 0.03 0.08 0.17 0.30 0.46 0.58 0.65 0.78 0.77 0.68 0.65 0.68 0.83 1.01 1.15 1.38 1.65 1.55 1.08 0.76 0.61 0.49 0.40 0.34 0.27 0.24 0.28 0.34 0.38 0.38 0.36 0.37 0.38 0.40", "LAK, whole hole": "0.00 0.00 0.00 0.00 0.00 0.00 0.00 0.01 0.04 0.11 0.25 0.42 0.58 0.73 0.86 1.15 1.31 1.04 0.79 0.85 0.93 0.94 0.99 1.05 0.97 0.73 0.48 0.37 0.33 0.29 0.26 0.23 0.21 0.20 0.23 0.29 0.33 0.32 0.32 0.34 0.35"}, "peaks_in_eV_(and_Mb)": {"r²SCAN, whole hole": "535.9 (1.20), 539.3 (1.12)", "r²SCAN, half a hole": "535.2 (0.80), 539.6 (1.68)", "LAK, whole hole": "535.9 (1.32), 539.5 (1.05)"}, "edge_eV": {"r²SCAN, whole hole": 532.91, "r²SCAN, half a hole": 532.81, "LAK, whole hole": 532.99}, "mean_energy_eV": {"r²SCAN, whole hole": 538.81, "r²SCAN, half a hole": 539.37, "LAK, whole hole": 538.8}}, "change_from_the_perfect_film_eV": {"edge": {"r²SCAN, whole hole": 1.82, "r²SCAN, half a hole": 1.9, "LAK, whole hole": 1.91}, "mean energy": {"r²SCAN, whole hole": 1.25, "r²SCAN, half a hole": 1.73, "LAK, whole hole": 1.25}}, "run_times": ["r²SCAN ground state, with core levels and field gradients, in VASP, 2 runs (180 to 181 atoms): 542 to 853 s each on 16 vCPUs (AMD EPYC, Intel Xeon).", "r²SCAN single point with a core hole, and its absorption at that density, in VASP, 2 runs (180 to 181 atoms): 3,433 to 3,483 s each on 16 vCPUs (AMD EPYC).", "r²SCAN single point with half a core hole, and its absorption at that density, in VASP, 2 runs (180 to 181 atoms): 1,732 to 3,612 s each on 16 vCPUs (AMD EPYC).", "LAK single point with a core hole, and its absorption at that density, in VASP, 2 runs (180 to 181 atoms): 2,027 to 3,909 s each on 16 vCPUs (AMD EPYC).", "LAK ground state, with core levels and field gradients, in VASP, 2 runs (180 to 181 atoms): 806 to 999 s each on 16 vCPUs (AMD EPYC, Intel Xeon)."]}